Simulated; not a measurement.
{"formula": "Rb3BrCl6", "space_group": "Pbam", "property": "Bader charges", "method": {"name": "r²SCAN+rVV10, with Bader's analysis of the density", "program": "our DFT code", "known_error": "In our tests on over 100 crystals, our DFT code's and VASP's mean charges of an element differed by 0.01 e in the median, and by about 0.3 e at most, in perchlorates, where our DFT code's match a calculation with all the electrons."}, "notes": ["Sites are numbered by element in the order of the structure's list, and are given only where an element's atoms differ by 0.05 e or more.", "A Bader charge is not an oxidation state: in a salt it's usually smaller, and in an alloy it also counts how the atoms share the space.", "Our own script averages the atoms' charges, and gives any maximum of the density on a bond between two like atoms of a non-metal or metalloid to those atoms.", "The remaining notes are on the crystal's structure and ground state.", "The gap of a halide in r²SCAN+rVV10 is typically 25 to 35% too narrow, by our tests."], "values": {"mean_charges_e": {"Rb": 0.87, "Br": 0.64, "Cl": -0.54}, "charges_of_unlike_sites_e": {"Cl1": -0.76, "Cl2": -0.42, "Cl3": -0.43}, "mean_basin_volumes_Å3": {"Rb": 27.6, "Br": 24.0, "Cl": 32.4}}, "structure": {"cell": {"a": 9.46, "b": 16.065, "c": 4.038}, "sites": [["Rb", "2a", 0, 0, 0], ["Rb", "4g", 0.222, 0.2705, 0], ["Br", "2d", 0, 0.5, 0.5], ["Cl", "4h", 0.0107, 0.1623, 0.5], ["Cl", "4h", 0.0714, 0.6438, 0.5], ["Cl", "4h", 0.2392, 0.4457, 0.5]], "relaxed_in": "r²SCAN+rVV10", "starting_structure": "a calculated one from the Alexandria database"}, "ground_state": {"method": "r²SCAN+rVV10", "program": "our DFT code", "energy_above_hull_meV_per_atom": 73, "magnetic_order": "none"}, "notes_on_the_results": {"notes": ["The remaining notes are on the crystal's structure and ground state.", "The crystal's relaxation began in space group P2_1/c with 20 atoms in the primitive cell, and ended within 0.03 Å of the higher symmetry of space group Pbam."]}, "run_times": {"this_property": ["Our DFT code, r²SCAN+rVV10 single point with Bader charges (20 atoms, 64 k-points): 21 s on 16 vCPUs (Intel Xeon)."]}}